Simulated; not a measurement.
{"formula": "Ca4In3", "space_group": "R-3", "property": "relaxed structure and formation energy", "method": {"name": "r²SCAN", "program": "dft", "known_error": "On alloys and other crystals with few anions or none in our tests, it missed measured formation enthalpies by 0.05 eV per atom and volumes by 1.5% on average. Its competing phases and elements may have used any of our builds. Put on one zero, their energies agreed within 0.13 meV per atom in nine of ten, but about one magnetic run in fifty ended in another state."}, "notes": ["A learned potential took the relaxation's first steps, and DFT finished it. No distortion of lower symmetry was looked for, except any that an order of spins or orbitals brings, so the crystal may be unstable against one.", "The hull is built from a list of measured and predicted phases of these elements, in the same method. Most of those were relaxed by a learned potential and then loosely by DFT, which in a few left the potential's cell as it was.", "The states at the Fermi level are averaged over about 0.1 eV.", "A label such as Ca1 counts that element's sites, in the structure's order.", "The formation energy is relative to fcc Ca and tetragonal In.", "Our list of phases has no other structure of this formula, so none was compared."], "values": {"formation_energy_eV_per_atom": -0.512, "energy_above_hull_meV_per_atom": 24, "cohesive_energy_eV_per_atom": 2.73, "band_gap_eV": 0.0, "states_at_fermi_level_per_eV_per_atom": 0.48, "unenhanced_sommerfeld_coefficient_mJ_per_K2_per_mol_of_atoms": 1.12, "density_g_per_cm3": 4.05, "volume_Å3_per_atom": 29.54, "magnetic_order": "none", "dimensions_of_bonding": 3, "is_polar": false, "nearest_neighbours_Å": {"Ca–In": 3.17, "Ca–Ca": 3.34}, "neighbours": {"Ca1": "8 Ca (2 at 3.34 and 6 at 3.57 Å) and 6 In at 3.68 Å", "Ca2": "6 In at 3.17 Å and 2 Ca at 3.34 Å", "Ca3": "7 In at 3.34 to 3.52 Å and 4 Ca (1 at 3.57, 2 at 3.67 and 1 at 3.74 Å)", "In": "9 Ca at 3.17 to 3.68 Å"}, "shortest_distances_of_other_pairs_Å": {"In–In": 3.74}, "lowest_mixture_of_other_formulas": [{"formula": "CaIn", "space_group": "I4/mmm", "share_of_atoms": 0.571, "formation_energy_eV_per_atom": -0.586, "structure_is_from": "the Materials Project"}, {"formula": "Ca2In", "space_group": "Pnma", "share_of_atoms": 0.429, "formation_energy_eV_per_atom": -0.468, "structure_is_from": "the Materials Project"}], "energy_above_that_mixture_meV_per_atom": 24}, "structure": {"cell": {"a": 14.635, "c": 6.688}, "sites": [["Ca", "3a", 0, 0, 0], ["Ca", "3b", 0, 0, 0.5], ["Ca", "18f", 0.0513, 0.2529, 0.1663], ["In", "18f", 0.0459, 0.2209, 0.6719]], "relaxed_in": "r²SCAN", "before_relaxation": {"source": "a calculated one from the Alexandria database", "space_group": "R-3", "cell": {"a": 14.674, "c": 6.729}, "sites": [["Ca", "3a", 0, 0, 0], ["Ca", "3b", 0, 0, 0.5], ["Ca", "18f", 0.0513, 0.2523, 0.1689], ["In", "18f", 0.0469, 0.2235, 0.6743]]}}, "notes_on_the_results": {"notes": ["The relaxed crystal is itself among the listed phases, one from Alexandria.", "No moments survive from a start with parallel spins."]}, "run_times": {"relaxation_and_ground_state": ["The learned potential PET-MAD, first guess at the structure, which DFT may not use (14 atoms): 14 s on 4 vCPUs (AMD EPYC).", "r²SCAN single point, 2 runs (14 atoms): 13 s (112 k-points, light settings) and 22 s (28 k-points, spin-polarised) on 4 vCPUs (AMD EPYC).", "r²SCAN single point, 2 runs (14 atoms): 11 s (112 k-points, spin-polarised, light settings) and 13 s (256 k-points) on 16 vCPUs (AMD EPYC).", "r²SCAN relaxation (14 atoms, 112 k-points, 5 steps): 15 s on 16 vCPUs (AMD EPYC).", "r²SCAN single point with band energies (14 atoms, 128 k-points, bands at 112 k-points): 22 s on 16 vCPUs (AMD EPYC).", "Together these used 20 vCPU-minutes."]}}